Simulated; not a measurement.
{"formula": "BaIrSnGe", "space_group": "P4/nmm", "property": "plasma frequency and Fermi velocity", "method": {"name": "r²SCAN", "program": "The DFT code and BoltzTraP2 26.3.1", "known_error": "In our tests on 28 metals, its plasma frequencies missed the measured ones by 13% in the median and were mostly too high, most of all in the magnets Fe and FeSn, at 1.7 and 2.6 times the measured."}, "notes": ["BoltzTraP2 interpolated the bands from 1598 irreducible k-points. The sums over the Fermi surface are at 300 K, without spin–orbit coupling. The plasma frequency is Drude's, unscreened. All electrons are taken to have one mean free path λ, which isn't calculated. Correlations that make electrons heavier are left out."], "structure": {"origin_choice": 2, "cell": {"a": 4.217, "c": 12.179}, "sites": [["Ba", "2c", 0.25, 0.25, 0.2422], ["Ir", "2a", 0.75, 0.25, 0], ["Sn", "2b", 0.75, 0.25, 0.5], ["Ge", "2c", 0.25, 0.25, 0.8952]], "relaxed_in": "r²SCAN", "starting_structure": "a calculated one from the Alexandria database"}, "values": {"plasma_frequency_eV": 4.85, "rms_fermi_velocity_1e5_m_per_s": 8.08, "resistivity_times_mean_free_path_1e-16_ohm_m2": 20.5, "lowest_plasma_frequency_eV": 1.42, "highest_plasma_frequency_eV": 5.85, "resistivity_times_mean_free_path_along_best_axis_1e-16_ohm_m2": 14.7, "resistivity_times_mean_free_path_along_worst_axis_1e-16_ohm_m2": 97.4}, "ground_state": {"method": "r²SCAN", "program": "dft", "energy_above_hull_meV_per_atom": 96, "magnetic_order": "none"}, "notes_on_the_results": {"notes": ["The plasma frequency is 5.85 eV in the ab plane and 1.42 along c, with a root mean square of 4.85. On their own k-mesh, these sums have 0.37 states per eV and atom at the Fermi level.", "The resistivity times λ is 14.7 × 10⁻¹⁶ Ω m² in the ab plane and 97.4 along c, with a harmonic mean of 20.5."]}, "run_times": {"this_property": ["r²SCAN single point with band energies, 2 runs (8 atoms, 196 k-points): 15 s (bands at 45 k-points) and 18 s (bands at 105 k-points) on 4 vCPUs.", "r²SCAN single point with band energies, 7 runs (8 atoms, 196 k-points): from 10 s (bands at 243 k-points) to 31 s (bands at 320 k-points) on 16 vCPUs, summing to 2.0 min.", "BoltzTraP2, band interpolation and Boltzmann transport, 5 runs (8 atoms, 5 bands): from 10 s (105 irreducible k-points) to 30 s (1,598 irreducible k-points) on 4 vCPUs (AMD EPYC), summing to 77 s.", "Together these used 40 vCPU-minutes."]}}